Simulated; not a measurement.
{"formula": "Ni14GeSi", "space_group": "P4/mmm", "property": "band gap", "method": {"name": "HSE06, without phonons or spin–orbit coupling", "program": "dft", "known_error": "In our tests HSE06 closed several narrow gaps, of up to 0.3 eV, and an optical one of 0.75 eV. A zero can also be false where the real crystal has a lower symmetry."}, "notes": ["The remaining notes are on the crystal's structure and ground state.", "r²SCAN can give a metal moments that are too large, or that the real one lacks, and can choose the wrong order."], "values": {"band_gap_eV": 0.0}, "structure": {"cell": {"a": 4.959, "c": 6.935}, "sites": [["Ni", "1a", 0, 0, 0], ["Ni", "1c", 0.5, 0.5, 0], ["Ni", "2e", 0, 0.5, 0.5], ["Ni", "2f", 0, 0.5, 0], ["Ni", "8r", 0.2524, 0.2524, 0.2489], ["Ge", "1b", 0, 0, 0.5], ["Si", "1d", 0.5, 0.5, 0.5]], "relaxed_in": "r²SCAN", "starting_structure": "a calculated one from the Alexandria database"}, "ground_state": {"method": "r²SCAN", "program": "dft", "energy_above_hull_meV_per_atom": 39, "band_gap_eV": 0.0, "magnetic_order": "ferromagnetic"}, "notes_on_the_results": {"notes": ["Neither spin has a gap at the Fermi level in HSE06.", "HSE06's result is from a start with a U on the d or f orbitals (but none in the result), which ends 14 meV per atom below the usual start, with no atom moved."]}, "run_times": {"this_property": ["HSE06 single point with band energies, 2 runs (16 atoms, 108 k-points, bands at 12 k-points, spin-polarised): 1.7 to 3.2 min each on 16 vCPUs.", "HSE06 single point (16 atoms, 108 k-points, spin-polarised): 72 s on 16 vCPUs (AMD EPYC).", "Together these used 97 vCPU-minutes."]}}